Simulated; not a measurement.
{"formula": "La6Ir2Te3Se", "space_group": "C2/m", "property": "surface energy and work function", "of": {"face": "(0 0 1)", "termination": "half a plane of Se, with La at 1.06 Å beneath it as cut"}, "method": {"name": "r²SCAN+rVV10 on a slab", "program": "dft", "known_error": "In our r²SCAN tests, work functions were 0.2 eV too low on average and up to 0.7 (37 faces of 16 crystals), and five elements' mean surface energies within 21% of measurement; compounds' are untested."}, "notes": ["The surface stress is rough: in our test on one face of a metal, it went from 0.8 to 1.9 N/m with the mesh and the thickness.", "The cut leaves half of one plane on each side, and a face that ends in a whole plane can have very different values.", "The slab is bare and stoichiometric. A learned potential (PET-OMat) chose its cut and starting positions, from which r²SCAN+rVV10 relaxed it. A reconstruction may have been missed, and no other thickness was tried.", "The values leave out spin–orbit coupling."], "structure": {"cell": {"a": 19.5, "b": 4.32, "c": 9.132, "beta": 106.7}, "sites": [["La", "4i", 0.1682, 0, 0.6207], ["La", "4i", 0.1772, 0, 0.065], ["La", "4i", 0.4821, 0, 0.2488], ["Ir", "4i", 0.3328, 0, 0.1653], ["Te", "2a", 0, 0, 0], ["Te", "4i", 0.3411, 0, 0.6601], ["Se", "2c", 0, 0, 0.5]], "relaxed_in": "r²SCAN+rVV10", "starting_structure": "a calculated one from the Alexandria database", "slab": {"atoms": 48, "thickness_A": 17.5, "surface_cell": {"a": 8.64, "b": 9.99, "gamma": 77.5}}}, "values": {"surface_energy_J_per_m2": 0.98, "work_function_eV": 3.58, "tensile_surface_stress_averaged_over_directions_N_per_m": 0.3, "outer_atoms_move_out_from_slab_middle_A": {"Se": -0.15}}, "ground_state": {"method": "r²SCAN+rVV10", "program": "dft", "energy_above_hull_meV_per_atom": 0, "magnetic_order": "none"}, "notes_on_the_results": {"notes": ["The cut breaks 9.5 La–Te (3.32 Å) and 7.1 La–Se (3.10 to 3.15 Å) bonds per nm², for the two new faces together.", "Another cut of this face gives 1.01 J/m², as the mean of its two sides."]}, "run_times": {"this_property": ["The learned potential PET-OMat, first guess at the structure, which DFT may not use (12 atoms): 10 s on 4 vCPUs (AMD EPYC).", "The learned potential PET-OMat, screening and relaxations of candidate slabs, 3 runs (at most 112 atoms): from 53 s (1 face) to 4.3 min (16 faces) on 16 vCPUs (AMD EPYC), summing to 6.5 min.", "r²SCAN+rVV10 relaxation in a fixed cell, 5 runs (cell with vacuum): from 65 s (24 atoms, 36 k-points, 5 steps) to 4.8 min (48 atoms, 20 k-points, 5 steps) on 16 vCPUs, summing to 14 min.", "r²SCAN+rVV10 single point, 10 runs: from 50 s (12 atoms, 585 k-points) to 4.3 min (48 atoms, 42 k-points, cell with vacuum) on 16 vCPUs, summing to 24 min.", "Together these used 12 vCPU-hours.", "These runs were for 5 cuts of its faces together."]}}